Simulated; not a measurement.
{"formula": "Mn3O2F4", "space_group": "C2", "property": "magnetic ground state among collinear orders", "method": {"name": "r²SCAN+U (U = 1.7 eV on Mn)", "program": "dft", "known_error": "On oxides and halides with a U in our tests, it told rightly whether a magnet has a net moment or is an antiferromagnet in 158 of 184, missed measured ordered moments by 0.3 μB on average, and gave an order to 10 of 11 that really have none. Its competing phases and elements may have used any of our builds. Put on one zero, their energies agreed within 0.13 meV per atom in nine of ten, but about one magnetic run in fifty ended in another state."}, "notes": ["The moments are spins alone, and a site's is that within a sphere whose radius is about 0.4 of its atom's shortest bond.", "A label such as Mn1 counts that element's sites, in the structure's order.", "In our tests on five chlorides and bromides, the gap in r²SCAN with a U was up to 1.5 eV too narrow. We have tested no fluoride, whose gap may be several eV too narrow."], "caution": "Some of these results are doubtful; see the notes after them.", "values": {"magnetic_order": "ferromagnetic", "kind_of_order_is_decided_in_this_method": true, "net_moment_μB_per_formula_unit": 13.0, "magnetisation_T": 1.45, "site_moments_μB": {"Mn1": 3.97, "Mn2": 4.02, "Mn3": 3.49, "Mn4": 3.55, "O1": -0.08, "O2": -0.09, "F1": 0.03, "F2": 0.09, "F3": 0.05, "F4": 0.06, "F5": 0.06}, "list_of_orders": [{"order": "parallel spins", "energy_meV_per_magnetic_atom": 0}, {"order": "spins opposed in none of the Mn1–Mn3 pairs at 3.14 Å, none of the Mn2–Mn4 pairs at 3.15 Å, 1/4 of the Mn3–Mn4 pairs at 3.36 Å, none of the Mn2–Mn3 pairs at 3.71 Å, none of the Mn1–Mn4 pairs at 3.83 Å and half of the Mn3–Mn4 pairs at 3.84 Å", "energy_meV_per_magnetic_atom": 16.3}, {"order": "spins opposed in none of the Mn1–Mn3 pairs at 3.14 Å, all of the Mn2–Mn4 pairs at 3.15 Å, half of the Mn3–Mn4 pairs at 3.36 Å, all of the Mn2–Mn3 pairs at 3.71 Å, none of the Mn1–Mn4 pairs at 3.83 Å and all of the Mn3–Mn4 pairs at 3.84 Å", "energy_meV_per_magnetic_atom": 27}, {"order": "spins opposed in all of the Mn1–Mn3 pairs at 3.14 Å, none of the Mn2–Mn4 pairs at 3.15 Å, half of the Mn3–Mn4 pairs at 3.36 Å, all of the Mn2–Mn3 pairs at 3.71 Å, none of the Mn1–Mn4 pairs at 3.83 Å and none of the Mn3–Mn4 pairs at 3.84 Å", "energy_meV_per_magnetic_atom": 29}]}, "structure": {"cell": {"a": 6.579, "b": 6.572, "c": 9.642, "beta": 91.41}, "sites": [["Mn", "2a", 0, 0.0016, 0], ["Mn", "2b", 0, 0.5, 0.5], ["Mn", "4c", 0.0061, 0.9645, 0.6756], ["Mn", "4c", 0.03, 0.5034, 0.1742], ["O", "4c", 0.0135, 0.6783, 0.329], ["O", "4c", 0.1823, 0.9879, 0.8323], ["F", "2a", 0, 0.3159, 0], ["F", "2a", 0, 0.6953, 0], ["F", "4c", 0.0075, 0.265, 0.3398], ["F", "4c", 0.1875, 0.9677, 0.4863], ["F", "4c", 0.2277, 0.9922, 0.1638]], "relaxed_in": "r²SCAN+U (U = 1.7 eV on Mn)", "starting_structure": "a calculated one from the Materials Project"}, "ground_state": {"method": "r²SCAN+U", "program": "dft", "energy_above_hull_meV_per_atom": 39}, "notes_on_the_results": {"notes": ["By their coarse meshes of k-points, the list's energies can be several meV off.", "Another structure of this formula, one from the Materials Project in space group P4_2/mnm, lies 9 meV per atom below the crystal.", "This is the lowest state found from 18 collinear starts. The list's distances and energies, per Mn, are from rougher runs with fewer k-points, on the structure relaxed from parallel spins. With the two compared states relaxed and with the full k-points, the best other state of short period (spins opposed in none of the Mn1–Mn3 pairs at 3.14 Å, all of Mn2–Mn4 at 3.15 Å, none of Mn3–Mn4 at 3.36 Å, all of Mn2–Mn3 at 3.71 Å, none of Mn1–Mn4 at 3.83 Å and none of Mn3–Mn4 at 3.84 Å) lies 22 meV per Mn higher. An order that turns over less often, as with two layers up and two down, or unevenly, as with one spin in four, lies closer to parallel spins, at +16.3 meV per Mn in the rougher runs, but isn't counted as the best other state. The list leaves out further states, from +28 up.", "The electrons with a U may settle in several states, and this is the lowest that a search found in this cell."]}}